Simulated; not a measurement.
{"formula": "W2NCl8", "space_group": "P-1", "property": "orbital make-up of the electronic states", "method": {"name": "r²SCAN+U+rVV10 (U = 3 eV on W), with Löwdin's projections of the states", "program": "our DFT code", "known_error": "In our tests on eleven compounds of Cr to Ni, VASP's U, which acts on other orbitals than our DFT code's, gave the d states 1 to 9 points more of the valence edge, in one made the lowest empty state another band's, and moved the d states' centre up by up to 0.4 eV and the anion's p down by up to 0.6 in the five where those were compared, while another choice of orbitals often changes a share by 10 to 60% of itself."}, "notes": ["Our DFT code projects the states on free atoms' orbitals, made orthogonal by Löwdin's method, and our own script averages over energy, so counts and shares are approximate.", "A shell's centre is the mean energy of the middle 80% of its filled states, over all its element's atoms, and its marks are the means around their 10% and 90% points. Its count includes its share of the bonds, so a formally empty shell has one too.", "What a shell has below the lowest energy that is counted, as in the 2s bands of N, O and F, is left out, so its count can be short.", "Energies are from the valence-band top, and states are counted down to −12 eV. A shell may have gaps between its marks, so its centre is a mean and needn't be a level. Weight in a distant band can pull a mark far out, and the centre too.", "The U lowers the filled states of the shell that it acts on and raises the empty ones, so these figures depend on its size.", "The shares of the highest filled and the lowest empty state are means over any states that are degenerate with them. Those within 0.3 eV can differ, since a flatter band nearby can outweigh that state.", "The rest of the states lies in shells that aren't named, such as most elements' outer s, or in no orbital, as between the atoms. Most metals' empty p shells aren't projected on, so their neighbours' counts and shares take in part of that weight.", "These states are calculated without spin–orbit coupling, which would split W 5d.", "The remaining notes are on the crystal's structure and ground state.", "r²SCAN+U+rVV10 can choose the wrong magnetic order, or give one to a crystal that really has none."], "caution": "The crystal's structure or ground state is in some doubt; see the notes after the results.", "values": {"filled_shells": {"W 5d": {"electrons_per_atom": 3.6, "centre_eV": -4.2, "lower_mark_eV": -5.7, "upper_mark_eV": -1.6}, "N 2p": {"electrons_per_atom": 3.7, "centre_eV": -4.1, "lower_mark_eV": -6.1, "upper_mark_eV": -1.4}, "Cl 3p": {"electrons_per_atom": 5.3, "centre_eV": -2.76, "lower_mark_eV": -4.9, "upper_mark_eV": -1.3}}, "shares_within_0.3_eV_of_the_valence_band_top_percent": {"Cl 3p": 49, "W 5d": 48, "N 2p": 1, "the rest": 2}, "shares_within_0.3_eV_of_the_conduction_band_bottom_percent": {"W 5d": 66, "Cl 3p": 32, "the rest": 2}, "shares_of_the_highest_filled_state_percent": {"Cl 3p": 53, "W 5d": 45, "the rest": 2}, "shares_of_the_lowest_empty_state_percent": {"W 5d": 65, "Cl 3p": 33, "the rest": 2}, "other_spins_edge_below_the_valence_band_top_eV": 1.01, "other_spins_edge_above_the_conduction_band_bottom_eV": 0.45, "top_and_bottom_have_opposite_spins": false}, "structure": {"cell": {"a": 6.237, "b": 6.308, "c": 6.953, "alpha": 89.76, "beta": 98.73, "gamma": 97.11}, "sites": [["W", "2i", 0.0528, 0.904, 0.7678], ["N", "1a", 0, 0, 0], ["Cl", "2i", 0.1128, 0.8036, 0.4129], ["Cl", "2i", 0.218, 0.6142, 0.8758], ["Cl", "2i", 0.2803, 0.2954, 0.3115], ["Cl", "2i", 0.3791, 0.1144, 0.7767]], "relaxed_in": "r²SCAN+U+rVV10 (U = 3 eV on W)", "starting_structure": "a calculated one from the Materials Project"}, "ground_state": {"method": "r²SCAN+U+rVV10", "program": "our DFT code", "energy_above_hull_meV_per_atom": 40, "magnetic_order": "ferromagnetic", "kind_of_order_is_decided_in_this_method": false}, "notes_on_the_results": {"notes": ["The remaining notes are on the crystal's structure and ground state.", "The magnetic order is undecided, since the lowest states are too close to rank with confidence.", "Where a spin is spread over several atoms, as here, the gap in r²SCAN+U+rVV10 was mostly from a tenth to nearly all of HSE06's in our tests."]}, "run_times": {"this_property": ["Our DFT code, r²SCAN+U+rVV10 single point with density of states (11 atoms, 4×4×4 k-mesh, 648-point k-mesh for the density of states, spin-polarised): 67 s on 16 vCPUs (AMD EPYC)."]}}